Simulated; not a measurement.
{"formula": "C5H3Cl2HgI2N", "space_group": "C2/c", "property": "refractive index and optical absorption", "method": {"name": "r²SCAN+rVV10 by independent particles, moved to HSE06's gap, without excitons, local fields, phonons or spin–orbit coupling", "program": "dft", "known_error": "In our tests on 54 crystals with direct gaps over 1.2 eV, it missed the refractive index measured below the gap by 3% on average, while Abbe numbers were about a quarter too high, and absorption near the edge was often only half the measured."}, "notes": ["Local fields would lower the index and the absorption most for light polarised perpendicular to its chains. If p, d or f levels of Hg and I form a band edge, spin–orbit coupling mixes them, which can brighten a weak or forbidden transition, though not one that parity forbids, and can shrink the spread between polarisations.", "The onsets share the error of HSE06's gap. In our tests on 150 semiconductors to which it gave 1 to 4 eV, HSE06 missed the measured gap by 0.3 eV on average, and was up to about 1 eV too narrow in ionic ones.", "Coordinates of k are in the reciprocal axes of the conventional cell.", "The remaining notes are on the crystal's structure and ground state.", "The gap in r²SCAN+rVV10 is typically 20 to 30% too narrow, by our tests."], "caution": "Some of these results are doubtful; see the notes after them.", "structure": {"cell": {"a": 29.862, "b": 4.262, "c": 18.476, "beta": 114.86}, "sites": [["Hg", "8f", 0.1057, 0.1071, 0.4778], ["C", "8f", 0.0954, 0.0607, 0.1503], ["C", "8f", 0.1067, 0.0766, 0.2313], ["C", "8f", 0.1486, 0.0706, 0.7863], ["C", "8f", 0.1638, 0.2489, 0.675], ["C", "8f", 0.1774, 0.2351, 0.7567], ["N", "8f", 0.1237, 0.1006, 0.6239], ["H", "8f", 0.0632, 0.1785, 0.1062], ["H", "8f", 0.1586, 0.0577, 0.8497], ["H", "8f", 0.1855, 0.3796, 0.6505], ["I", "8f", 0.0307, 0.2993, 0.9234], ["I", "8f", 0.1837, 0.4413, 0.4898], ["Cl", "8f", 0.0682, 0.2781, 0.263], ["Cl", "8f", 0.2304, 0.4222, 0.8209]], "relaxed_in": "r²SCAN+rVV10", "starting_structure": "a measured one from the Crystallography Open Database"}, "values": {"refractive_index_at_long_wavelengths": 1.97, "electronic_permittivity": 3.9, "refractive_index_at_589_nm": 2.05, "refractive_index_at_589_nm_by_polarisation": {"at 8° from c": 1.95, "along b": 2.03, "nearly perpendicular to the bc plane": 2.18}, "birefringence_at_long_wavelengths": 0.193, "birefringence_at_589_nm": 0.233, "abbe_number": 17, "onset_of_direct_absorption_at_1_per_μm_eV": 3.62, "onset_above_band_gap_eV": 0.48, "onset_of_direct_absorption_at_10_per_μm_eV": 3.96, "direct_absorption_at_589_nm_per_μm": 0, "efficiency_of_an_ideal_solar_cell_0.5_μm_thick_by_direct_absorption_percent": 0.8}, "ground_state": {"method": "r²SCAN+rVV10", "program": "dft", "energy_above_hull_meV_per_atom": 257, "magnetic_order": "none"}, "notes_on_the_results": {"notes": ["Every transition is moved up by 0.71 eV, which makes the least direct gap 3.43 eV, as in HSE06. The band gap in HSE06 is 3.14 eV, and without phonons nothing is absorbed between the two.", "The transition across r²SCAN+rVV10's least direct gap, at the zone-boundary point k = (0.5, 0.5, −0.5), is forbidden or nearly so: its Kane energy 2|p|²/m is under 0.01 eV. The first transition at that point whose mean Kane energy is 1 eV or more lies 1.25 eV higher.", "Some polarisation reaches 1 per μm at 3.53 eV, and at 3.92 eV all of them do, a spread of 0.39 eV. The first polarisation lies along b and the last nearly perpendicular to the ab plane, 90° apart.", "Up to 10 eV, the mean ε₂, smoothed by 0.1 eV, has peaks of 6.9 at 5.5 eV, 5.3 at 6.1 eV and 3.4 at 7.5 eV.", "Sunlight (AM1.5G) offers 1.2 mA/cm² above the band gap of 3.14 eV, of which a film 500 nm thick on a mirror, with no reflection at its front, absorbs 0.3 by direct transitions. With only the radiative loss of a perfect absorber with that gap, a film's efficiency would be 0.8%.", "Spin–orbit coupling, which is left out, narrows the least direct gap by 0.13 eV, and may move the onsets by as much."]}, "run_times": {"this_property": ["HSE06 single point with band energies (56 atoms, 5 k-points, bands at 5 k-points): 35 s on 32 vCPUs (AMD EPYC).", "r²SCAN+rVV10 single point with independent-particle optics (56 atoms, 20 k-points, 398 bands, k·p interpolation between the k-points): 88 s on 16 vCPUs (AMD EPYC).", "r²SCAN+rVV10 single point with independent-particle optics (56 atoms, 20 k-points, 1 k-point for the optics, 98 empty bands): 64 s on 16 vCPUs (Intel Xeon).", "Together these used 59 vCPU-minutes."]}}